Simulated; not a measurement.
{"formula": "Na3LiNiRuO6", "space_group": "C2", "property": "magnetic ground state among collinear orders", "method": {"name": "r²SCAN+U (U = 2.4 eV on Ni)", "program": "dft", "known_error": "On oxides and halides with a U in our tests, it told rightly whether a magnet has a net moment or is an antiferromagnet in 158 of 184, missed measured ordered moments by 0.3 μB on average, and gave an order to 10 of 11 that really have none. Its competing phases and elements may have used any of our builds. Put on one zero, their energies agreed within 0.13 meV per atom in nine of ten, but about one magnetic run in fifty ended in another state."}, "notes": ["The moments are spins alone, and a site's is that within a sphere whose radius is about 0.4 of its atom's shortest bond. That holds only a third to three quarters of a 4d or 5d ion's spin.", "A label such as O1 counts that element's sites, in the structure's order."], "caution": "Some of these results are doubtful; see the notes after them.", "structure": {"cell": {"a": 5.256, "b": 8.861, "c": 5.573, "beta": 109.28}, "sites": [["Na", "2a", 0, 0, 0], ["Na", "2a", 0, 0.3185, 0], ["Na", "2a", 0, 0.6638, 0], ["Li", "2b", 0, 0.1593, 0.5], ["Ni", "2b", 0, 0.8243, 0.5], ["Ru", "2b", 0, 0.4878, 0.5], ["O", "4c", 0.2089, 0.6599, 0.7008], ["O", "4c", 0.2304, 0.3375, 0.7137], ["O", "4c", 0.2553, 0.4809, 0.3074]], "relaxed_in": "r²SCAN+U (U = 2.4 eV on Ni)", "starting_structure": "a calculated one from the Open Quantum Materials Database"}, "values": {"magnetic_order": "antiferromagnetic", "kind_of_order_is_decided_in_this_method": true, "net_moment_μB_per_formula_unit": 0.0, "site_moments_μB": {"Ni": [1.14, -1.14], "Ru": [1.5, -1.5], "O1": [0.15, -0.15], "O2": [0.23, -0.23]}, "list_of_orders": [{"order": "the ground state's order (spins opposed in all of the Ni–Ru pairs at 2.99 Å, none at 3.00 Å, all at 5.51 Å and all of the Ni–Ni pairs at 5.58 Å)", "energy_meV_per_magnetic_atom": -32}, {"order": "spins opposed in all of the Ni–Ru pairs at 2.99 Å, none at 3.00 Å, none at 5.51 Å and none of the Ni–Ni pairs at 5.58 Å", "energy_meV_per_magnetic_atom": -31}, {"order": "spins opposed in all of the Ni–Ru pairs at 2.99 Å, half at 3.00 Å, half at 5.51 Å and none of the Ni–Ni pairs at 5.58 Å", "energy_meV_per_magnetic_atom": -15.8}, {"order": "parallel spins", "energy_meV_per_magnetic_atom": 0}, {"order": "Ni opposed to Ru (spins opposed in all of the Ni–Ru pairs at 2.99 Å, all at 3.00 Å, all at 5.51 Å and none of the Ni–Ni pairs at 5.58 Å)", "energy_meV_per_magnetic_atom": 6.7}]}, "ground_state": {"method": "r²SCAN+U", "program": "dft", "energy_above_hull_meV_per_atom": 12}, "notes_on_the_results": {"notes": ["By their coarse meshes of k-points, the list's energies can be several meV off.", "Spins are opposed in all of the Ni–Ru pairs at 2.98 Å and in none at 3.00 Å.", "This is the lowest state found from 13 collinear starts. The list's distances and energies, per Ni or Ru atom, are from rougher runs with fewer k-points, on the structure relaxed from parallel spins. With the two compared states relaxed and with the full k-points, this state lies 33 meV per Ni or Ru atom below parallel spins. The list leaves out further states, from −15.6 up.", "The electrons with a U may settle in several states, and this is the lowest that a search found in this cell.", "The crystal has moments on Ru, which has no U, and in our tests on such compounds the gap in r²SCAN+U was typically a third of HSE06's.", "The ground state leaves out spin–orbit coupling, which is strong on Ru, and can change or remove the moments, and with them the order and any gap."]}}